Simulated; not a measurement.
{"formula": "RbNaSn2As2", "space_group": "P3m1", "property": "refractive index and optical absorption", "method": {"name": "r²SCAN+rVV10 by independent particles, moved to HSE06's gap, without excitons, local fields, phonons or spin–orbit coupling", "program": "dft", "known_error": "In our tests on 54 crystals with direct gaps over 1.2 eV, it missed the refractive index measured below the gap by 3% on average, while Abbe numbers were about a quarter too high, and absorption near the edge was often only half the measured."}, "caution": "Some of these results are doubtful; see the notes after them.", "values": {"refractive_index_at_long_wavelengths": 3.16, "electronic_permittivity": 10.0, "refractive_index_at_589_nm": 3.94, "refractive_index_at_589_nm_by_polarisation": {"across c": 4.3, "along c": 3.11}, "birefringence_at_long_wavelengths": 0.3, "birefringence_at_589_nm": 1.193, "abbe_number": null, "onset_of_direct_absorption_at_1_per_μm_eV": 1.15, "onset_above_band_gap_eV": 0.33, "onset_of_direct_absorption_at_10_per_μm_eV": 2.06, "direct_absorption_at_589_nm_per_μm": 11, "efficiency_of_an_ideal_solar_cell_0.5_μm_thick_by_direct_absorption_percent": 20.7}, "structure": {"cell": {"a": 4.086, "c": 12.379}, "sites": [["Rb", "1a", 0, 0, 0], ["Na", "1b", "1/3", "2/3", 0.4986], ["Sn", "1c", "2/3", "1/3", 0.3038], ["Sn", "1c", "2/3", "1/3", 0.7609], ["As", "1a", 0, 0, 0.6524], ["As", "1b", "1/3", "2/3", 0.1963]], "relaxed_in": "r²SCAN+rVV10", "starting_structure": "a calculated one from the Open Quantum Materials Database"}, "ground_state": {"method": "r²SCAN+rVV10", "program": "dft", "energy_above_hull_meV_per_atom": 3, "magnetic_order": "none"}, "notes_on_the_results": {"notes": ["Every transition is moved up by 0.15 eV, which makes the least direct gap 0.82 eV, as in HSE06. That is also its band gap, to within 0.02 eV.", "The transition across r²SCAN+rVV10's least direct gap, at Γ, is allowed: its Kane energy 2|p|²/m is 2.13 eV, as a mean over polarisations (0.00 across c and 6.4 along c).", "Direct absorption that is under 1 per μm, but can still matter in a thick piece, begins at the least direct gap of 0.82 eV.", "Some polarisation reaches 1 per μm at 0.85 eV, and at 1.65 eV all of them do, a spread of 0.80 eV. By axis, it is first reached at 1.65 eV across c and 0.85 eV along c.", "Up to 8 eV, the mean ε₂, smoothed by 0.1 eV, has a peak of 18 at 3.3 eV.", "Light of 589 nm lies above the direct gap, so the index there is the real part of a complex one, which we haven't tested and which can change fast with the wavelength. The mean index rises by 0.1564 from 656 to 486 nm, for an Abbe number of 18.8, which doesn't count, since the crystal absorbs at or near those wavelengths.", "Sunlight (AM1.5G) offers 53.7 mA/cm² above the band gap of 0.81 eV, of which a film 500 nm thick on a mirror, with no reflection at its front, absorbs 42.9. With only the radiative loss of a perfect absorber with that gap, a film's efficiency would be 20.7%.", "Spin–orbit coupling, which is left out, narrows the band gap by 0.05 eV, but hardly changes the least direct one.", "The onsets share the error of HSE06's gap. In our tests on 27 semiconductors to which it gave under 1 eV, HSE06 missed the measured gap by 0.2 eV on average.", "The remaining notes are on the crystal's structure and ground state.", "At its size, the gap in r²SCAN+rVV10 is typically 20 to 40% too narrow, by our tests, and can be under half the real one."]}, "run_times": {"this_property": ["HSE06 single point with band energies (6 atoms, 144 k-points, bands at 3 k-points): 98 s on 16 vCPUs (Intel Xeon).", "r²SCAN+rVV10 single point with independent-particle optics (6 atoms, 225 k-points, 70 bands, k·p interpolation between the k-points): 55 s on 4 vCPUs (Intel Xeon).", "r²SCAN+rVV10 single point with independent-particle optics (6 atoms, 225 k-points, 1 k-point for the optics, 11 empty bands): 33 s on 4 vCPUs (Intel Xeon).", "Together these used 32 vCPU-minutes."]}}